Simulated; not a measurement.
{"formula": "Ag2SnTe2Se", "space_group": "Cmc2_1", "property": "Seebeck coefficient against doping and temperature", "of": {"carriers": "electrons"}, "method": {"name": "Boltzmann equation at a constant relaxation time, on HSE06's bands with spin–orbit coupling, as our own script fitted them to its levels and r²SCAN's", "program": "The DFT code and BoltzTraP2 26.3.1", "known_error": "In our tests on five undoped semimetals at 300 K, it had the wrong sign in two, and missed the measured coefficients by 8 to 79 μV/K, while it gave another, Fe₂VAl, a false gap of about 1 eV. In later tests with the DFT code on ScAs and WSi₂, whose bands overlap by over 1 eV, it had the right signs, and missed their small coefficients by up to 7 μV/K. In our tests on 16 doped crystals with gaps under 1 eV in r²SCAN, it missed 66 measured coefficients by 20 μV/K in the median, and nine in ten by under 70."}, "notes": ["BoltzTraP2 interpolated the bands from 182 k-points that symmetry leaves distinct, and misses further points near the edges by about 2 meV.", "The undoped values hang on the gap, and the coefficient above all on the assumption that electrons and holes have the same relaxation time. At 300 K they hold only for a perfect crystal, since a real one's defects can outnumber so few carriers.", "Each mass is that of one parabolic band with as many electrons and the same conductivity or Seebeck coefficient. Those are of the electrons alone, and count the undoped crystal's own among them.", "The values without an axis are for grains of all orientations side by side.", "While one sign of carrier conducts, the coefficient depends on how the relaxation time changes with energy, and not on its length. The second set of values has scattering in proportion to the density of states, which in doped crystals missed measurements by more, nearly always falling short, and sometimes had the wrong sign.", "Doping only moves the Fermi level in the static crystal's bands, which is crude at 10²¹ per cm³. Phonon drag and polarons are left out, and whether the crystal can be so doped or so heated isn't calculated.", "The remaining notes are on the crystal's structure and ground state.", "The ground state's two gaps alone don't show whether spin–orbit coupling has inverted the bands.", "r²SCAN+rVV10 puts Cu's and Ag's filled d levels too high, so such a compound's gap is typically 0.6 to 1.1 eV too narrow, and can close."], "caution": "Some of these results are doubtful; see the notes after them.", "structure": {"cell": {"a": 13.449, "b": 7.629, "c": 7.246}, "sites": [["Ag", "8b", 0.1559, 0.1683, 0], ["Sn", "4a", 0, 0.3402, 0.494], ["Te", "8b", 0.1681, 0.1746, 0.379], ["Se", "4a", 0, 0.3385, 0.8631]], "relaxed_in": "r²SCAN+rVV10", "starting_structure": "a calculated one from the Alexandria database"}, "values": {"net_doping_per_cm3": [1e+18, 1e+19, 1e+20, 1e+21], "seebeck_coefficient_microvolt_per_K": {"300 K": [-184, -61, -41, null], "600 K": [-262, -121, -79, null], "900 K": [-194, -184, -116, null]}, "seebeck_coefficient_with_scattering_by_density_of_states_microvolt_per_K": {"300 K": [-133, -19, 58, null], "600 K": [-204, -51, 44, null], "900 K": [-183, -97, 19, null]}, "seebeck_coefficient_by_axis_microvolt_per_K": {"a": {"300 K": [-191, -63, -41, null], "600 K": [-275, -123, -79, null], "900 K": [-252, -191, -115, null]}, "b": {"300 K": [-186, -61, -44, null], "600 K": [-259, -121, -87, null], "900 K": [-174, -185, -126, null]}, "c": {"300 K": [-181, -61, -40, null], "600 K": [-258, -121, -75, null], "900 K": [-180, -181, -110, null]}}, "conductivity_over_relaxation_time_1e18_per_ohm_m_s": {"300 K": [0.29, 2.2, 9.6, null], "600 K": [0.26, 2.0, 8.4, null], "900 K": [0.56, 1.5, 6.7, null]}, "conductivity_over_relaxation_time_by_axis_1e18_per_ohm_m_s": {"a": {"300 K": [0.18, 1.5, 6.5, null], "600 K": [0.17, 1.4, 5.8, null], "900 K": [0.36, 1.0, 4.6, null]}, "b": {"300 K": [0.26, 2.0, 8.5, null], "600 K": [0.24, 1.8, 7.6, null], "900 K": [0.52, 1.4, 6.2, null]}, "c": {"300 K": [0.42, 3.1, 14, null], "600 K": [0.38, 2.8, 12, null], "900 K": [0.8, 2.1, 9.3, null]}}, "undoped_seebeck_coefficient_microvolt_per_K": {"300 K": -465, "600 K": -256, "900 K": -176}, "undoped_seebeck_coefficient_with_scattering_by_density_of_states_microvolt_per_K": {"300 K": -632, "600 K": -301, "900 K": -197}, "undoped_seebeck_coefficient_by_axis_microvolt_per_K": {"a": {"300 K": -625, "600 K": -343, "900 K": -256}, "b": {"300 K": -393, "600 K": -222, "900 K": -149}, "c": {"300 K": -450, "600 K": -242, "900 K": -159}}, "undoped_conductivity_over_relaxation_time_1e18_per_ohm_m_s": {"300 K": 0.00078, "600 K": 0.089, "900 K": 0.49}, "undoped_conductivity_over_relaxation_time_by_axis_1e18_per_ohm_m_s": {"a": {"300 K": 0.00044, "600 K": 0.054, "900 K": 0.3}, "b": {"300 K": 0.00072, "600 K": 0.084, "900 K": 0.46}, "c": {"300 K": 0.0012, "600 K": 0.13, "900 K": 0.71}}, "undoped_carriers_of_each_sign_per_cm3": {"300 K": 2200000000000000.0, "600 K": 3.2e+17, "900 K": 2.6e+18}, "fermi_level_above_the_conduction_band_bottom_eV": {"300 K": [0.02, 0.16, 0.44, null], "600 K": [-0.03, 0.14, 0.39, null], "900 K": [-0.03, 0.08, 0.32, null]}, "conductivity_mass_in_electron_masses": {"300 K": [0.098, 0.13, 0.29, null], "600 K": [0.12, 0.14, 0.34, null], "900 K": [0.17, 0.2, 0.42, null]}, "seebeck_mass_in_electron_masses": {"300 K": [0.084, 0.097, 0.3, null], "600 K": [0.093, 0.11, 0.3, null], "900 K": [0.13, 0.14, 0.31, null]}, "highest_power_factor_over_relaxation_time_1e10_W_per_m_K2_s": {"300 K": 3.9, "600 K": 9.8, "900 K": 12}, "doping_at_that_power_factor_per_cm3": {"300 K": 2e+20, "600 K": 3e+20, "900 K": 4e+20}, "seebeck_coefficient_at_that_power_factor_microvolt_per_K": {"300 K": -54, "600 K": -80, "900 K": -96}, "with_a_coefficient_of_at_least_100_microvolt_per_K": {"highest_power_factor_over_relaxation_time_1e10_W_per_m_K2_s": {"300 K": 1.0, "600 K": 2.9, "900 K": 12}, "doping_at_that_power_factor_per_cm3": {"300 K": 2e+18, "600 K": 9e+18, "900 K": 3e+20}, "seebeck_coefficient_at_that_power_factor_microvolt_per_K": {"300 K": -135, "600 K": -125, "900 K": -100}}, "gap_of_these_bands_eV": 0.37}, "ground_state": {"method": "r²SCAN+rVV10", "program": "dft", "energy_above_hull_meV_per_atom": 58, "magnetic_order": "none"}, "notes_on_the_results": {"notes": ["The bands are r²SCAN's, corrected by a fit to HSE06's own levels at 38 k-points. Near the edges the fit misses a point that is left out of it by about 6 meV, on average.", "The bands have a gap of 0.37 eV, against a gap of 0.10 eV in r²SCAN with spin–orbit coupling.", "Within 0.3 eV of their bottom, the conduction bands have minima at Γ (one valley).", "The undoped crystal's own electrons and holes change the coefficient by 10 μV/K or more up to 10¹⁸ per cm³ at 600 K and up to 10¹⁹ at 900 K, and the second set's often at heavier doping and lower temperature too. Those values hang on the gap, and on giving electrons and holes the same relaxation time.", "A null Seebeck coefficient at one doping is where the Fermi level would lie over 0.5 eV beyond the gap, which wasn't calculated.", "The highest power factor is sought among the dopings of 10¹⁷ to 10²¹ per cm³ that give the coefficient the carriers' own sign, and leave the Fermi level within 0.5 eV of the gap. At 300 and 600 K it is still rising at one of those limits. At 300, 600 and 900 K its coefficient is under 100 μV/K in size, so the carriers' own conduction of heat would leave a poor thermoelectric."]}, "run_times": {"this_property": ["r²SCAN single point, 2 runs (12 atoms): 32 s (36 k-points) and 43 s (5×5×5 k-mesh) on 4 vCPUs (Intel Xeon).", "r²SCAN single point with band energies, 2 runs (12 atoms, 72 k-points): 37 s (bands at 11 k-points) and 3.5 min (bands at 76 k-points) on 4 vCPUs.", "r²SCAN+SOC single point with band energies, 7 runs (12 atoms, 72 k-points): from 26 s (bands at 5 k-points) to 1.9 min (bands at 49 k-points) on 16 vCPUs, summing to 7.2 min.", "Gaussian-process model of a hybrid's correction to the bands, 3 runs: 1 s each on 4 vCPUs (Intel Xeon), summing to 3 s.", "HSE06+SOC single point with band energies, 5 runs (12 atoms, 3×3×3 k-mesh, bands at 6 k-points, light settings): 2.6 to 3.8 min each on 32 vCPUs (AMD EPYC), summing to 16 min.", "BoltzTraP2, band interpolation and Boltzmann transport (12 atoms, 14 bands, 182 irreducible k-points): 9 s on 4 vCPUs (Intel Xeon).", "BoltzTraP2, band interpolation and search for valleys (12 atoms, 14 bands, 182 irreducible k-points): 6 s on 4 vCPUs (Intel Xeon).", "Together these used 11 vCPU-hours."]}}